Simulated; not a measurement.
{"formula": "LaOBr", "space_group": "P4/nmm", "property": "the gap in a hybrid made for molecules, with unscreened exchange at long range", "method": {"name": "a long-range corrected hybrid, starting from the crystal as relaxed in r²SCAN", "program": "dft", "settings": {"hybrid": "CAM-B3LYP"}, "run_in": "CAM-B3LYP", "as_run": ["The DFT code calculated the crystal as relaxed in r²SCAN, with no atom moved, in CAM-B3LYP, which has 19% exact exchange at short range and 65% at long range, with parameters fitted to molecules."], "in_general": "CAM-B3LYP (Yanai et al., 2004) and LC-ωPBE (Vydrov and Scuseria, 2006) lack a crystal's screening. Spin–orbit coupling and zero-point motion are left out. Allowing for those, in our tests CAM-B3LYP's gaps were 1 to 3 eV too wide in semiconductors and main-group oxides, and LC-ωPBE's 4 to 5, reaching 5 and 7 with partly filled d shells. CAM-B3LYP was within about 1 eV in alkali halides and alkaline-earth fluorides. The DFT code gives the levels and the moments. Our own scripts find the band edges, taking levels between the k-mesh's points from a like hybrid of shorter range."}, "notes": ["The DFT code calculated the crystal as relaxed in r²SCAN, with no atom moved, in CAM-B3LYP, which has 19% exact exchange at short range and 65% at long range, with parameters fitted to molecules."], "values": {"band_gap_by_CAM-B3LYP_in_eV": 8.38}, "structure": {"origin_choice": 2, "cell": {"a": 4.142, "c": 7.647}, "sites": [["La", "2c", 0.25, 0.25, 0.1572], ["O", "2a", 0.75, 0.25, 0], ["Br", "2c", 0.25, 0.25, 0.6427]], "relaxed_in": "r²SCAN", "starting_structure": "a measured one from the Crystallography Open Database"}, "notes_on_the_results": {"notes": ["Band gap (CAM-B3LYP): 8.38 eV, direct, at Γ. r²SCAN's own gap is 4.29 eV, and direct."]}, "run_times": {"this_calculation": ["CAM-B3LYP single point (6 atoms, 75 k-points): 12 s on 16 vCPUs (AMD EPYC).", "The DFT code, double-range-separated hybrid single point with band energies (6 atoms, 75 k-points, bands at 2 k-points): 21 s on 16 vCPUs (AMD EPYC).", "Together these used 8.8 vCPU-minutes."]}}